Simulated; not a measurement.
{"formula": "Ba3MoO6", "space_group": "P2_1/c", "property": "infrared spectrum", "method": {"name": "r²SCAN, from the harmonic vibrations at Γ and the Born charges", "program": "dft", "known_error": "In our tests of r²SCAN on 200 measured infrared and Raman lines of 41 crystals, half of the frequencies were within 1.6% and nine in ten within 7%, soft ones worst, but no intensity was compared with a measurement."}, "notes": ["By symmetry, the optical modes are 12Ag + 12Bg, seen in Raman spectra alone; and 17Au + 16Bu, seen in infrared spectra alone.", "Only a few kinds of bond are examined in naming a mode's motion, so it may also stretch others.", "The lines are at their harmonic, transverse frequencies. Stability away from Γ wasn't calculated. Intensities are areas, averaged over directions and for a mole of the formula as it's written. A relative one has the largest as 100, and is null where symmetry forbids the line. Brackets give the direction of the field that is absorbed. Only the main shares of the kinetic energy are given.", "The remaining notes are on the crystal's structure and ground state.", "The gap in r²SCAN is typically 20 to 30% too narrow, by our tests."], "caution": "Some of these results are doubtful; see the notes after them.", "values": {"infrared_active_lines": 33, "strongest_line_cm-1": 318, "its_intensity_km_per_mol": 1516, "total_intensity_km_per_mol": 12685, "highest_polar_longitudinal_frequency_cm-1": 668, "lines": [{"frequency_cm-1": 55, "symmetry": "Bu (⊥ b)", "relative_intensity": 4, "raman_active": false, "kinetic_energy": "Ba 88%"}, {"frequency_cm-1": 58, "symmetry": "Au (∥ b)", "relative_intensity": 0, "raman_active": false, "kinetic_energy": "Ba 83%"}, {"frequency_cm-1": 62, "symmetry": "Au (∥ b)", "relative_intensity": 2, "raman_active": false, "kinetic_energy": "Ba 80%"}, {"frequency_cm-1": 69, "symmetry": "Ag", "relative_intensity": null, "raman_active": true, "kinetic_energy": "Ba 85%"}, {"frequency_cm-1": 75, "symmetry": "Bg", "relative_intensity": null, "raman_active": true, "kinetic_energy": "Ba 78%, O 22%"}, {"frequency_cm-1": 81, "symmetry": "Au (∥ b)", "relative_intensity": 0, "raman_active": false, "kinetic_energy": "Ba 82%"}, {"frequency_cm-1": 83, "symmetry": "Ag", "relative_intensity": null, "raman_active": true, "kinetic_energy": "Ba 65%, O 35%"}, {"frequency_cm-1": 84, "symmetry": "Bu (⊥ b)", "relative_intensity": 9, "raman_active": false, "kinetic_energy": "Ba 40%, O 30%, Mo 30%"}, {"frequency_cm-1": 90, "symmetry": "Au (∥ b)", "relative_intensity": 2, "raman_active": false, "kinetic_energy": "Ba 65%, Mo 19%, O 16%"}, {"frequency_cm-1": 92, "symmetry": "Bu (⊥ b)", "relative_intensity": 15, "raman_active": false, "kinetic_energy": "Ba 66%, O 24%"}, {"frequency_cm-1": 96, "symmetry": "Ag", "relative_intensity": null, "raman_active": true, "kinetic_energy": "Ba 93%"}, {"frequency_cm-1": 100, "symmetry": "Bg", "relative_intensity": null, "raman_active": true, "kinetic_energy": "Ba 87%"}, {"frequency_cm-1": 110, "symmetry": "Bg", "relative_intensity": null, "raman_active": true, "kinetic_energy": "Ba 93%"}, {"frequency_cm-1": 111, "symmetry": "Bu (⊥ b)", "relative_intensity": 3, "raman_active": false, "kinetic_energy": "Ba 91%"}, {"frequency_cm-1": 112, "symmetry": "Au (∥ b)", "relative_intensity": 24, "raman_active": false, "kinetic_energy": "Ba 58%, O 33%"}, {"frequency_cm-1": 114, "symmetry": "Au (∥ b)", "relative_intensity": 16, "raman_active": false, "kinetic_energy": "Ba 74%, O 17%"}, {"frequency_cm-1": 120, "symmetry": "Bg", "relative_intensity": null, "raman_active": true, "kinetic_energy": "O 78%, Ba 22%", "motion": "turns MoO₆ groups"}, {"frequency_cm-1": 120, "symmetry": "Bu (⊥ b)", "relative_intensity": 25, "raman_active": false, "kinetic_energy": "Ba 79%, O 19%"}, {"frequency_cm-1": 129, "symmetry": "Bu (⊥ b)", "relative_intensity": 50, "raman_active": false, "kinetic_energy": "O 44%, Ba 38%, Mo 17%"}, {"frequency_cm-1": 139, "symmetry": "Ag", "relative_intensity": null, "raman_active": true, "kinetic_energy": "O 61%, Ba 39%", "motion": "turns MoO₆ groups"}, {"frequency_cm-1": 151, "symmetry": "Au (∥ b)", "relative_intensity": 10, "raman_active": false, "kinetic_energy": "O 48%, Ba 34%, Mo 18%"}, {"frequency_cm-1": 151, "symmetry": "Bg", "relative_intensity": null, "raman_active": true, "kinetic_energy": "O 95%", "motion": "turns MoO₆ groups"}, {"frequency_cm-1": 151, "symmetry": "Ag", "relative_intensity": null, "raman_active": true, "kinetic_energy": "O 84%, Ba 16%", "motion": "turns MoO₆ groups"}, {"frequency_cm-1": 156, "symmetry": "Au (∥ b)", "relative_intensity": 6, "raman_active": false, "kinetic_energy": "O 42%, Mo 31%, Ba 27%", "motion": "shifts MoO₆ groups"}, {"frequency_cm-1": 157, "symmetry": "Bu (⊥ b)", "relative_intensity": 13, "raman_active": false, "kinetic_energy": "O 42%, Ba 34%, Mo 24%", "motion": "shifts MoO₆ groups"}, {"frequency_cm-1": 192, "symmetry": "Au (∥ b)", "relative_intensity": 0, "raman_active": false, "kinetic_energy": "O 81%", "motion": "bends MoO₆ groups"}, {"frequency_cm-1": 196, "symmetry": "Bg", "relative_intensity": null, "raman_active": true, "kinetic_energy": "O 86%", "motion": "turns MoO₆ groups"}, {"frequency_cm-1": 206, "symmetry": "Au (∥ b)", "relative_intensity": 1, "raman_active": false, "kinetic_energy": "O 81%", "motion": "bends MoO₆ groups"}, {"frequency_cm-1": 211, "symmetry": "Bu (⊥ b)", "relative_intensity": 1, "raman_active": false, "kinetic_energy": "O 91%", "motion": "bends MoO₆ groups"}, {"frequency_cm-1": 217, "symmetry": "Ag", "relative_intensity": null, "raman_active": true, "kinetic_energy": "O 98%", "motion": "turns MoO₆ groups"}, {"frequency_cm-1": 218, "symmetry": "Bu (⊥ b)", "relative_intensity": 4, "raman_active": false, "kinetic_energy": "O 86%", "motion": "bends MoO₆ groups"}, {"frequency_cm-1": 242, "symmetry": "Au (∥ b)", "relative_intensity": 5, "raman_active": false, "kinetic_energy": "O 92%", "motion": "bends MoO₆ groups"}, {"frequency_cm-1": 273, "symmetry": "Bu (⊥ b)", "relative_intensity": 0, "raman_active": false, "kinetic_energy": "O 86%", "motion": "bends MoO₆ groups"}, {"frequency_cm-1": 308, "symmetry": "Au (∥ b)", "relative_intensity": 90, "raman_active": false, "kinetic_energy": "Mo 58%, O 39%", "motion": "bends MoO₆ groups"}, {"frequency_cm-1": 318, "symmetry": "Bu (⊥ b)", "relative_intensity": 100, "raman_active": false, "kinetic_energy": "Mo 54%, O 43%", "motion": "bends MoO₆ groups"}, {"frequency_cm-1": 324, "symmetry": "Bu (⊥ b)", "relative_intensity": 99, "raman_active": false, "kinetic_energy": "Mo 51%, O 45%", "motion": "bends MoO₆ groups"}, {"frequency_cm-1": 348, "symmetry": "Bu (⊥ b)", "relative_intensity": 15, "raman_active": false, "kinetic_energy": "O 55%, Mo 40%", "motion": "bends MoO₆ groups"}, {"frequency_cm-1": 351, "symmetry": "Au (∥ b)", "relative_intensity": 7, "raman_active": false, "kinetic_energy": "O 51%, Mo 44%", "motion": "bends MoO₆ groups"}, {"frequency_cm-1": 378, "symmetry": "Ag", "relative_intensity": null, "raman_active": true, "kinetic_energy": "O 100%", "motion": "bends MoO₆ groups"}, {"frequency_cm-1": 394, "symmetry": "Bg", "relative_intensity": null, "raman_active": true, "kinetic_energy": "O 100%", "motion": "bends MoO₆ groups"}, {"frequency_cm-1": 399, "symmetry": "Au (∥ b)", "relative_intensity": 0, "raman_active": false, "kinetic_energy": "O 83%, Mo 15%", "motion": "bends MoO₆ groups"}, {"frequency_cm-1": 403, "symmetry": "Bg", "relative_intensity": null, "raman_active": true, "kinetic_energy": "O 100%", "motion": "bends MoO₆ groups"}, {"frequency_cm-1": 407, "symmetry": "Ag", "relative_intensity": null, "raman_active": true, "kinetic_energy": "O 100%", "motion": "bends MoO₆ groups"}, {"frequency_cm-1": 409, "symmetry": "Ag", "relative_intensity": null, "raman_active": true, "kinetic_energy": "O 100%", "motion": "bends MoO₆ groups"}, {"frequency_cm-1": 436, "symmetry": "Bg", "relative_intensity": null, "raman_active": true, "kinetic_energy": "O 100%", "motion": "bends MoO₆ groups"}, {"frequency_cm-1": 463, "symmetry": "Bu (⊥ b)", "relative_intensity": 45, "raman_active": false, "kinetic_energy": "O 96%", "motion": "stretches Mo–O antisymmetrically"}, {"frequency_cm-1": 467, "symmetry": "Au (∥ b)", "relative_intensity": 91, "raman_active": false, "kinetic_energy": "O 96%", "motion": "stretches Mo–O antisymmetrically"}, {"frequency_cm-1": 476, "symmetry": "Bu (⊥ b)", "relative_intensity": 94, "raman_active": false, "kinetic_energy": "O 96%", "motion": "stretches Mo–O antisymmetrically"}, {"frequency_cm-1": 487, "symmetry": "Au (∥ b)", "relative_intensity": 25, "raman_active": false, "kinetic_energy": "O 93%", "motion": "stretches Mo–O antisymmetrically"}, {"frequency_cm-1": 489, "symmetry": "Ag", "relative_intensity": null, "raman_active": true, "kinetic_energy": "O 100%", "motion": "stretches Mo–O antisymmetrically"}, {"frequency_cm-1": 495, "symmetry": "Bu (⊥ b)", "relative_intensity": 79, "raman_active": false, "kinetic_energy": "O 94%", "motion": "stretches Mo–O antisymmetrically"}, {"frequency_cm-1": 511, "symmetry": "Ag", "relative_intensity": null, "raman_active": true, "kinetic_energy": "O 100%", "motion": "stretches Mo–O antisymmetrically"}, {"frequency_cm-1": 511, "symmetry": "Bg", "relative_intensity": null, "raman_active": true, "kinetic_energy": "O 100%", "motion": "stretches Mo–O antisymmetrically"}, {"frequency_cm-1": 540, "symmetry": "Au (∥ b)", "relative_intensity": 0, "raman_active": false, "kinetic_energy": "O 82%, Mo 17%", "motion": "stretches Mo–O antisymmetrically"}, {"frequency_cm-1": 596, "symmetry": "Bg", "relative_intensity": null, "raman_active": true, "kinetic_energy": "O 99%", "motion": "stretches Mo–O antisymmetrically"}, {"frequency_cm-1": 751, "symmetry": "Bg", "relative_intensity": null, "raman_active": true, "kinetic_energy": "O 100%", "motion": "stretches Mo–O symmetrically"}, {"frequency_cm-1": 754, "symmetry": "Ag", "relative_intensity": null, "raman_active": true, "kinetic_energy": "O 100%", "motion": "stretches Mo–O symmetrically"}]}, "structure": {"cell": {"a": 6.138, "b": 6.291, "c": 10.621, "beta": 124.56}, "sites": [["Ba", "2a", 0, 0, 0], ["Ba", "4e", 0.259, 0.0399, 0.7477], ["Mo", "2d", 0.5, 0, 0.5], ["O", "4e", 0.2007, 0.0384, 0.2911], ["O", "4e", 0.2896, 0.6749, 0.0413], ["O", "4e", 0.3901, 0.251, 0.0583]], "relaxed_in": "r²SCAN", "starting_structure": "a calculated one from the Alexandria database"}, "ground_state": {"method": "r²SCAN", "program": "dft", "energy_above_hull_meV_per_atom": 23, "magnetic_order": "none"}, "notes_on_the_results": {"notes": ["The second strongest line, at 324 cm⁻¹, is 99% as strong as the strongest, so a small error could make them change places.", "The Born charges, as means over directions and each element's atoms, are 2.94 for Ba, 7.67 for Mo and −2.75 for O. A line's dipole needn't follow from the mean Born charges, since their principal values run from −4.75 to −1.63 for O."]}, "run_times": {"this_property": ["r²SCAN DFPT Γ-point phonons, permittivity and Born charges with their ground state (20 atoms, 48 k-points, further k-points of its own for the field's response): 3.9 min on 4 vCPUs (Intel Xeon 6975P-C)."]}}